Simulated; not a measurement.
{"formula": "Bi2SnO5", "space_group": "Pnma", "property": "dielectric response", "method": {"name": "r²SCAN perturbation theory, at 0 K", "program": "dft", "known_error": "In our tests of r²SCAN on salts of Pb or Bi, without spin–orbit coupling, no electronic permittivity under 10 was compared with a measurement."}, "notes": ["The indices and the reflectance, at normal incidence, hold well below the gap and above the vibrations, and the polarisability is by Clausius and Mossotti's relation. A single permittivity is a mean over directions, and the single index and the reflectance follow from the mean electronic permittivity. The principal indices are listed lowest first, and the birefringence is their spread.", "Tensors have x along a and y in the plane of a and b, and a Born tensor is that of the atom at its site's listed position, with a row for each direction of the field. An element's sites are numbered in the structure's order.", "The listed frequencies are harmonic, at Γ and transverse, with each degenerate set given once, and a negative one is imaginary. Stability away from Γ wasn't calculated.", "The remaining notes are on the crystal's structure and ground state.", "The gap in r²SCAN is typically 20 to 30% too narrow, by our tests.", "With spin–orbit coupling a gap in r²SCAN is usually too narrow, so it needn't be nearer the real one than the gap without."], "caution": "The crystal's structure or ground state is in some doubt; see the notes after the results.", "values": {"static_permittivity": null, "electronic_permittivity": 5.38, "ionic_permittivity": null, "refractive_index": 2.32, "principal_refractive_indices": [2.217, 2.27, 2.467], "birefringence": 0.249, "reflectance_below_the_gap": 0.158, "electronic_polarisability_Å3_per_formula_unit": 17.3, "static_permittivity_tensor": null, "electronic_permittivity_tensor": [[4.92, 0, 0], [0, 6.09, 0], [0, 0, 5.15]], "born_charges_e": [{"site": "Bi1", "mean": 4.41, "tensor": [[3.23, 0, 0.38], [0, 6.02, 0], [0.58, 0, 3.98]]}, {"site": "Bi2", "mean": 4.42, "tensor": [[3.98, 0, -1.12], [0, 5.4, 0], [-1.06, 0, 3.89]]}, {"site": "Sn", "mean": 4.43, "tensor": [[4.75, 0, 0.38], [0, 3.75, 0], [0.25, 0, 4.8]]}, {"site": "O1", "mean": -2.63, "tensor": [[-1.81, 0, 0.65], [0, -3.36, 0], [0.92, 0, -2.74]]}, {"site": "O2", "mean": -2.69, "tensor": [[-2.28, 0, -0.3], [0, -3.31, 0], [-0.48, 0, -2.48]]}, {"site": "O3", "mean": -2.61, "tensor": [[-2.83, 0, 0.15], [0, -2.49, 0], [-0.27, 0, -2.52]]}, {"site": "O4", "mean": -2.93, "tensor": [[-3.12, 0, 0.09], [0, -2.91, 0], [0.31, 0, -2.74]]}, {"site": "O5", "mean": -2.4, "tensor": [[-1.92, 0, -0.04], [0, -3.1, 0], [-0.01, 0, -2.18]]}], "infrared_active_frequencies_cm-1": [-74, -28, 40, 58, 68, 73, 104, 114, 114, 125, 142, 146, 174, 176, 203, 219, 251, 251, 261, 267, 295, 301, 314, 339, 347, 350, 390, 406, 446, 471, 522, 540, 576, 596, 605, 610, 727], "permittivity_that_each_adds": null, "other_optical_frequencies_cm-1": [-70, -67, -59, -22, -22, -21, 41, 56, 58, 65, 69, 75, 102, 117, 124, 126, 126, 130, 141, 142, 148, 159, 166, 167, 200, 208, 214, 220, 223, 233, 235, 238, 256, 264, 305, 308, 324, 326, 348, 350, 351, 357, 400, 403, 473, 478, 504, 505, 550, 572, 586, 631, 638, 727, 823, 823], "highest_polar_longitudinal_frequency_cm-1": 762}, "structure": {"cell": {"a": 8.05, "b": 3.823, "c": 15.898}, "sites": [["Bi", "4c", 0.1333, 0.25, 0.079], ["Bi", "4c", 0.1758, 0.25, 0.7461], ["Sn", "4c", 0.0968, 0.25, 0.4261], ["O", "4c", 0.226, 0.25, 0.3159], ["O", "4c", 0.308, 0.25, 0.4972], ["O", "4c", 0.3749, 0.25, 0.1429], ["O", "4c", 0.3989, 0.25, 0.6717], ["O", "4c", 0.4351, 0.25, 0.9577]], "relaxed_in": "r²SCAN", "starting_structure": "a calculated one from the Alexandria database"}, "ground_state": {"method": "r²SCAN", "program": "dft", "energy_above_hull_meV_per_atom": 87, "magnetic_order": "none"}, "notes_on_the_results": {"notes": ["The static permittivity is too unsure to count as a result. A vibration at Γ is imaginary, at 74i cm⁻¹, so in r²SCAN the crystal would distort, unless zero-point motion or heat holds it. The ions' response holds only at a minimum. Moving the atoms along the vibration at 74i cm⁻¹ would lower the space group to Pna2_1. From the electrons and the real vibrations alone, the static permittivity would be 18.3 along a, 22.6 along b and 26.8 along c, with a mean of 22.5. That leaves out a polar vibration that came out imaginary or at zero, so a real crystal's value may be far higher for a field along that vibration's dipole.", "The lowest optical vibration's kinetic energy is 52% Bi, 30% O and 19% Sn, and the highest one's 95% O.", "By site, the lowest vibration's kinetic energy is 51% Bi1, 19% Sn and 15% O4.", "The structure's symmetry forbids piezoelectricity.", "The remaining notes are on the crystal's structure and ground state.", "The ground state's band edges weren't searched for again with spin–orbit coupling, so its gap with that may be too wide."]}, "run_times": {"this_property": ["r²SCAN DFPT Γ-point phonons, permittivity and Born charges with their ground state (32 atoms, 36 k-points, further k-points of its own for the field's response): 3.2 min on 16 vCPUs (Intel Xeon 6975P-C)."]}}